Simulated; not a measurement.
{"formula": "PbSO4", "space_group": "Pnma", "property": "relaxed structure and ground state", "method": {"name": "optB86b-vdW", "program": "VASP 6.6.1", "in_general": "The crystal is relaxed with density functional theory in VASP, a plane-wave PAW code, using optB86b-vdW, a nonlocal van der Waals functional, with spin. DFT starts from a learned potential's guess (PET-MAD or PET-OMat) where that lies near the starting structure, and from the starting structure too where the guess goes far. A few collinear magnetic orders are tried wherever a moment survives, and the relaxation keeps the starting symmetry unless such an order lowers it. All this is at 0 K, for perfectly ordered crystals, without zero-point energy, spin–orbit coupling or a Hubbard U. VASP gives the energies, forces and stresses, and our own optimiser moves the atoms and the cell, with the stress corrected for the finite cutoff.", "caveats": ["Spin–orbit coupling, which is left out, may narrow this gap. In our tests on 186 insulators with lead, pooled over methods from PBE and r²SCAN to hybrids and G₀W₀, it took 0.3 eV off the gap in the median, and up to 1.4."]}, "structure": {"cell": {"a": 8.454, "b": 5.412, "c": 6.976}, "sites": [["Pb", "4c", 0.1857, 0.25, 0.1666], ["S", "4c", 0.0648, 0.25, 0.6836], ["O", "4c", 0.1986, 0.25, 0.5434], ["O", "4c", 0.4082, 0.25, 0.9097], ["O", "8d", 0.0804, 0.0246, 0.8098]], "relaxed_in": "optB86b-vdW", "starting_structure": "a measured one from the Crystallography Open Database", "before_relaxation": {"space_group": "Pnma", "cell": {"a": 8.48, "b": 5.398, "c": 6.958}, "sites": [["Pb", "4c", 0.1878, 0.25, 0.1672], ["S", "4c", 0.0638, 0.25, 0.6837], ["O", "4c", 0.1928, 0.25, 0.5474], ["O", "4c", 0.4079, 0.25, 0.9047], ["O", "8d", 0.0809, 0.0253, 0.809]]}}, "values": {"volume_Å3_per_atom": 13.3, "density_g_per_cm3": 6.31, "formation_energy_eV_per_atom": -1.546, "band_gap_eV": 4.14, "least_direct_gap_eV": 4.37, "magnetic_order": "none"}, "measured": ["Measured at an unlisted temperature: a = 8.480 Å, b = 5.398 Å and c = 6.958 Å (Antao, American Mineralogist, 2012; COD 9015524). The relaxed volume is 0.2% larger. In the measured cell, the relaxed fractional coordinates put every atom within 0.06 Å of its measured place."], "notes_on_the_results": {"notes": ["Relaxed PbSO₄: space group Pnma, 24 atoms in the primitive cell, 13.30 Å³ per atom, 6.31 g/cm³", "Neighbours: Pb has 10 O at 2.60 to 3.00 Å [2 more O at 3.29 Å]. S has 4 O (1 at 1.48, 1 at 1.50 and 2 at 1.51 Å). O1 has 1 S at 1.50 Å and 3 Pb (1 at 2.63 and 2 at 3.00 Å). O2 has 1 S at 1.48 Å and 1 Pb at 2.60 Å (S–O–Pb 163°). O3 has 1 S at 1.51 Å and 3 Pb (1 at 2.67, 1 at 2.70 and 1 at 2.91 Å).", "Formation energy: −1.546 eV per atom, from fcc Pb (space group Fm-3m), orthorhombic S₈ (space group Fddd) and O₂ molecules.", "Magnetism: no moments survive from a start with parallel spins.", "Band gap (optB86b-vdW): 4.14 eV, indirect, from a point near k = (0, 0.25, 0) to the zone-boundary point k = (0, 0.5, 0.5). The least direct gap is 4.37 eV, at the zone-boundary point k = (0, 0.5, 0.5). Spin–orbit coupling, which is left out, may narrow this gap. In our tests on 186 insulators with lead, pooled over methods from PBE and r²SCAN to hybrids and G₀W₀, it took 0.3 eV off the gap in the median, and up to 1.4. Here k is in the reciprocal axes of the conventional cell."]}, "run_times": {"this_calculation": ["VASP, optB86b-vdW single point (24 atoms, 16 k-points, spin-polarised, light settings): 91 s on 32 vCPUs (AMD EPYC).", "The learned potential PET-OMat, finite-difference Hessian to precondition DFT's relaxation, 2 runs (24 atoms): 9 s each on 4 vCPUs (Intel Xeon).", "VASP, optB86b-vdW relaxation, 2 runs (24 atoms): 3.5 min (72 k-points, 3 steps) and 4.5 min (16 k-points, 4 steps) on 32 vCPUs.", "VASP, optB86b-vdW single point with band energies (24 atoms, 36 k-points, bands at 80 k-points): 3.2 min on 32 vCPUs (AMD EPYC).", "Together these used 6.8 vCPU-hours."]}}